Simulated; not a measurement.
{"formula": "Lu0.25Bi0.75VO4", "space_group": "I4_1/amd", "property": "random alloy", "of": {"alloy": "Lu1-xBixVO4", "x": 0.75}, "method": {"name": "r²SCAN on a special quasirandom cell of 96 atoms, at 0 K and without the entropy of mixing; the gap is HSE06's without spin–orbit coupling, self-consistent on one k-point, plus what a dense mesh adds in the end members, and with degenerate band edges averaged", "program": "The DFT code, and icet 4.0 for the arrangement", "known_error": "In our tests on 25 oxides of early transition metals to which it gave 2 to 4 eV, HSE06 missed the measured gap, mostly an edge of absorption, by 0.4 eV on average, and was usually too wide."}, "notes": ["In our tests two codes' mixing energies differed by up to 1.3 meV per atom, which here would be 0.04 eV in the interaction parameter.", "The cell holds only 4 Lu atoms, so it is a rough stand-in for a random alloy, above all for the bowing.", "The distances are means over each shared site's 8 nearest atoms.", "The formation energy is relative to rhombohedral Bi, hcp Lu (ferromagnetic in r²SCAN, unlike the real metal; the moments lower that metal by about 25 meV per Lu atom), bcc V and O₂ molecules.", "Coordinates of k are in the reciprocal axes of the conventional cell."], "structure": {"origin_choice": 2, "cell": {"a": 7.232, "c": 6.386}, "sites": [[{"Lu": 0.25, "Bi": 0.75}, "4a", 0, 0.75, 0.125], ["V", "4b", 0, 0.25, 0.375], ["O", "16h", 0, 0.0676, 0.2043]], "relaxed_in": "r²SCAN", "starting_structure": "one between the relaxed LuVO4 and BiVO4, both begun in the structure of LuVO4, which is a measured one from the Crystallography Open Database"}, "values": {"band_gap_eV": 3.99, "band_gap_with_spin_orbit_eV": 3.8, "gap_type": "direct", "valence_top_at": "near k = (0, 0, 0.67)", "conduction_bottom_at": "near k = (0, 0, 0.67)", "gaps_to_the_conduction_edge_at_other_points_eV": {"Γ": 4.18}, "bowing_at_this_x_eV": 1.23, "bowing_with_spin_orbit_eV": 1.29, "end_members_gaps_in_this_structure_eV": {"LuVO4": 4.48, "BiVO4": 3.75}, "mixing_energy_meV_per_atom": 4.4, "interaction_parameter_eV_per_shared_site": 0.141, "formation_energy_eV_per_atom": -2.394, "density_g_per_cm3": 6.27, "volume_Å3_per_atom": 13.92, "volume_above_vegards_law_percent": 0.0, "mean_nearest_neighbour_distances_Å": {"Lu–O": 2.35, "Bi–O": 2.44}}, "ground_state": {"method": "r²SCAN", "program": "dft", "energy_above_hull_meV_per_atom": 4}, "notes_on_the_results": {"notes": ["The gap with spin–orbit coupling is HSE06's, less the 0.19 eV that the coupling takes from r²SCAN's gap in this cell.", "The bowing is of the gap near k = (0, 0, 0.67), which is 5.64 eV in LuVO4 and 3.75 in BiVO4.", "The structure is the supercell's average, in LuVO4's symmetry, and the atoms lie up to 0.12 Å from its sites. A learned potential took the relaxation's first steps, and DFT finished it."]}, "run_times": {"this_property": ["r²SCAN single point, 2 runs (12 atoms): 7 s (4×4×4 k-mesh, spin-polarised) and 7 s (256 k-points) on 4 vCPUs.", "r²SCAN relaxation (12 atoms, 4×4×4 k-mesh, 5 steps): 8 s on 4 vCPUs (AMD EPYC 9R45).", "r²SCAN single point with band energies, 2 runs (12 atoms, 4×4×4 k-mesh): 4 s (bands at 4 k-points) and 6 s (bands at 60 k-points) on 4 vCPUs (AMD EPYC).", "The learned potential PET-OMat, first guess at the structure, which DFT may not use (12 atoms): 10 s on 4 vCPUs (AMD EPYC).", "r²SCAN single point, 5 runs (12 atoms): from 6 s (4×4×4 k-mesh) to 9 s (6×6×6 k-mesh) on 4 vCPUs (AMD EPYC), summing to 38 s.", "r²SCAN relaxation, 3 runs (12 atoms): from 8 s (32 k-points, 2 steps) to 11 s (45 k-points, 7 steps) on 4 vCPUs (AMD EPYC), summing to 29 s.", "r²SCAN relaxation (96 atoms, 2×2×2 k-mesh, 5 steps): 65 s on 16 vCPUs (AMD EPYC).", "r²SCAN single point with band energies, 5 runs (12 atoms): from 5 s (2×2×2 k-mesh, bands at 2 k-points) to 11 s (4×4×4 k-mesh, bands at 61 k-points) on 4 vCPUs (AMD EPYC), summing to 40 s.", "r²SCAN single point with band energies (96 atoms, 1 k-point, bands at 2 k-points): 18 s on 16 vCPUs (AMD EPYC).", "The learned potential PET-MAD, relaxations of the shaken end members, with the choice of their supercell (96 atoms): 59 s on 4 vCPUs (AMD EPYC).", "HSE06 single point with band energies, 4 runs (12 atoms, bands at 2 k-points): from 11 s (32 k-points) to 14 s (2×2×2 k-mesh) on 16 vCPUs (AMD EPYC), summing to 52 s.", "icet and the learned potential PET-MAD, search for a special quasirandom structure, and its relaxation to start DFT from (96 atoms): 36 s on 4 vCPUs (AMD EPYC).", "r²SCAN+SOC single point with band energies, 2 runs (12 atoms, 2×2×2 k-mesh, bands at 2 k-points): 9 to 10 s each on 4 vCPUs (AMD EPYC).", "r²SCAN+SOC single point with band energies (96 atoms, 1 k-point, bands at 1 k-point): 51 s on 16 vCPUs (AMD EPYC).", "HSE06 single point with unfolded bands (96 atoms, 1 k-point, bands at 2 k-points): 15 min on 16 vCPUs (AMD EPYC).", "Together these used 5.2 vCPU-hours.", "Its runs, timed or not, include those on its pure end members."]}}